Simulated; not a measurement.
{"formula": "Eu3GaO6", "space_group": "Cmc2_1", "property": "effective masses", "method": {"name": "r²SCAN without spin–orbit coupling or phonons, as the bare bands' conductivity masses, averaged over each edge's carriers at 300 K", "program": "The DFT code and BoltzTraP2 26.3.1", "known_error": "We have no test on magnets or on bands as narrow as its electrons' and holes', whose masses depend strongly on the functional, and whose real carriers often hop as small polarons."}, "notes": ["A carrier's mass is the harmonic mean over directions.", "The distance to the next band is the least at one k-point, among the states within 0.1 eV of the edge.", "A density-of-states mass is that of one band with both spins which would hold as many carriers.", "Spin–orbit coupling on its heavy atoms can change the masses markedly.", "The moments are held in their order, which a real crystal may have lost at 300 K. Another order, even of nearly the same energy, can halve or double a heavy mass.", "Values are capped at 50 mₑ. A heavier mass is only rough, and the interpolation's noise can make it far too light.", "Coordinates of k are in the reciprocal axes of the conventional cell.", "The remaining notes are on the crystal's structure and ground state.", "r²SCAN puts Eu's filled 4f levels too high, which narrows the gap of a compound of divalent Eu or closes it, and its volume can be 5% too small. It also binds trivalent Eu too weakly, by about 0.6 eV for each Eu atom beyond its usual error, in our test against measurement.", "Beside the open 4f shell of trivalent Ce, Eu or Yb, the gap in r²SCAN usually opens at the 4f levels, and was 4 to 8 times too narrow in our tests on five oxides.", "r²SCAN can choose the wrong magnetic order, or give one to a crystal that really has none."], "caution": "Some of these results are doubtful; see the notes after them.", "structure": {"cell": {"a": 9.028, "b": 11.371, "c": 5.489}, "sites": [["Eu", "4a", 0, 0.1053, 0], ["Eu", "8b", 0.1928, 0.3939, 0.0399], ["Ga", "4a", 0, 0.308, 0.5778], ["O", "4a", 0, 0.2859, 0.247], ["O", "4a", 0, 0.4581, 0.7134], ["O", "8b", 0.1542, 0.237, 0.7517], ["O", "8b", 0.1597, 0.0156, 0.2725]], "relaxed_in": "r²SCAN", "starting_structure": "a measured one from the Crystallography Open Database"}, "values": {"electron_mass_mₑ": 42, "electron_masses_by_direction_mₑ": {"along c": 28, "along a": 38, "along b": "over 50"}, "electron_density_of_states_mass_mₑ": 23, "effective_density_of_conduction_states_at_300_K_per_cm3": 2.7e+21, "conduction_bottom_at": "near k = (0.44, 0.08, 0.04)", "distance_to_the_next_conduction_band_of_its_spin_eV": 0.0, "distance_to_the_conduction_bottom_of_the_other_spin_eV": 3.34, "hole_mass_mₑ": 4.8, "hole_masses_by_direction_mₑ": {"along a": 2.5, "along b": 7.5, "along c": 11}, "hole_density_of_states_mass_mₑ": 3.0, "effective_density_of_valence_states_at_300_K_per_cm3": 1.3e+20, "valence_top_at": "zone-boundary point k = (0, 1, 0)", "distance_to_the_next_valence_band_of_its_spin_eV": 0.01, "distance_to_the_valence_top_of_the_other_spin_eV": 1.01}, "ground_state": {"method": "r²SCAN", "program": "dft", "energy_above_hull_meV_per_atom": 0, "magnetic_order": "ferromagnetic"}, "notes_on_the_results": {"notes": ["Electrons, whose edge lies at a point near k = (0.44, 0.08, 0.04): 27.7 mₑ along c, 38.1 along a and 110 along b, with a harmonic mean of 42.1. Their density-of-states mass, that of one band with both spins which would hold as many carriers as all their valleys do, is 22.8 mₑ. At the edge's own wavevector, the next band of its spin lies 0.09 eV higher. Among the states within 0.1 eV of the edge, that vertical distance falls to zero. The other spin's edge lies about 3.34 eV higher.", "HSE06 puts the conduction bottom near k = (0, 0, 0.43), so the electrons' masses may differ from these.", "The gap of these bands, 0.35 eV, is well under HSE06's, 3.21, so their edges may be other states than the real ones, or have other shapes.", "The remaining notes are on the crystal's structure and ground state.", "Its Eu has a moment of about 6 μB, which marks it as trivalent, or nearly so. The real trivalent ion has no moment in its ground state, since its orbital moment, which is left out here, cancels its spin. r²SCAN also puts its one empty majority-spin 4f level at or just above the Fermi level, which closes any real gap or makes it far too narrow."]}, "run_times": {"this_property": ["r²SCAN single point with band energies, 8 runs (20 atoms, 128 k-points, spin-polarised): from 25 s (bands at 1 k-point) to 2.0 min (bands at 226 k-points) on 16 vCPUs (AMD EPYC), summing to 10 min.", "BoltzTraP2, band interpolation and Boltzmann transport (20 atoms, 14 bands, 275 irreducible k-points): 9 s on 4 vCPUs (AMD EPYC).", "Together these used 2.7 vCPU-hours."]}}